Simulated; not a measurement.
{"formula": "TlP5", "space_group": "Pmc2_1", "property": "refractive index and optical absorption", "method": {"name": "r²SCAN by independent particles, moved to HSE06's gap, without excitons, local fields, phonons or spin–orbit coupling", "program": "dft", "known_error": "In our tests on 54 crystals with direct gaps over 1.2 eV, it missed the refractive index measured below the gap by 3% on average, while Abbe numbers were about a quarter too high, and absorption near the edge was often only half the measured."}, "notes": ["If p, d or f levels of Tl form a band edge, spin–orbit coupling mixes them, which can brighten a weak or forbidden transition, though not one that parity forbids, and can shrink the spread between polarisations.", "The onsets share the error of HSE06's gap. In our tests on 150 semiconductors to which it gave 1 to 4 eV, HSE06 missed the measured gap by 0.3 eV on average, and was up to about 1 eV too narrow in ionic ones.", "Coordinates of k are in the reciprocal axes of the conventional cell.", "The remaining notes are on the crystal's structure and ground state.", "The gap in r²SCAN is typically 20 to 30% too narrow, by our tests."], "caution": "Some of these results are doubtful; see the notes after them.", "structure": {"cell": {"a": 6.507, "b": 7.106, "c": 12.334}, "sites": [["Tl", "2a", 0, 0.0247, 0], ["Tl", "2b", 0.5, 0.2223, 0.3412], ["P", "2a", 0, 0.3483, 0.8313], ["P", "2a", 0, 0.3521, 0.2992], ["P", "2a", 0, 0.3877, 0.1266], ["P", "2b", 0.5, 0.1805, 0.9817], ["P", "2b", 0.5, 0.352, 0.834], ["P", "2b", 0.5, 0.3851, 0.1125], ["P", "4c", 0.2499, 0.2248, 0.7329], ["P", "4c", 0.2466, 0.4107, 0.5833]], "relaxed_in": "r²SCAN", "starting_structure": "a measured one from the Crystallography Open Database"}, "values": {"refractive_index_at_long_wavelengths": 3.2, "electronic_permittivity": 10.2, "refractive_index_at_589_nm": 3.99, "refractive_index_at_589_nm_by_polarisation": {"along a": 3.98, "along b": 3.87, "along c": 4.12}, "birefringence_at_long_wavelengths": 0.126, "birefringence_at_589_nm": 0.253, "abbe_number": null, "onset_of_direct_absorption_at_1_per_μm_eV": 1.9, "onset_above_band_gap_eV": 0.17, "onset_of_direct_absorption_at_10_per_μm_eV": 2.27, "direct_absorption_at_589_nm_per_μm": 3.5, "efficiency_of_an_ideal_solar_cell_0.5_μm_thick_by_direct_absorption_percent": 21.7}, "ground_state": {"method": "r²SCAN", "program": "dft", "energy_above_hull_meV_per_atom": 0, "magnetic_order": "none"}, "notes_on_the_results": {"notes": ["Every transition is moved up by 0.39 eV, which makes the least direct gap 1.89 eV, as in HSE06. The band gap in HSE06 is 1.73 eV, and without phonons nothing is absorbed between the two.", "The transition across r²SCAN's least direct gap, at a point near k = (0.5, 0.3, 0), is weak: its Kane energy 2|p|²/m is 0.66 eV, as a mean over polarisations (0.00 along a, 0.18 along b and 1.8 along c). The first transition at that point whose mean Kane energy is 1 eV or more lies 0.47 eV higher.", "Some polarisation reaches 1 per μm at 1.89 eV, and at 2.07 eV all of them do, a spread of 0.18 eV. By axis, it is first reached at 2.06 eV along a, 2.07 eV along b and 1.89 eV along c.", "Up to 9 eV, the mean ε₂, smoothed, has a peak of 14 at 5.0 eV.", "Light of 589 nm lies above the direct gap, so the index there is the real part of a complex one, which we haven't tested and which can change fast with the wavelength. The mean index rises by 0.2430 from 656 to 486 nm, for an Abbe number of 12.3, which doesn't count, since the crystal absorbs at or near those wavelengths.", "Sunlight (AM1.5G) offers 21.6 mA/cm² above the band gap of 1.73 eV, of which a film 500 nm thick on a mirror, with no reflection at its front, absorbs 16.5 by direct transitions. With only the radiative loss of a perfect absorber with that gap, a film's efficiency would be 21.7%.", "Spin–orbit coupling, which is left out, narrows the band gap by 0.05 eV, but hardly changes the least direct one.", "The remaining notes are on the crystal's structure and ground state.", "Its volume ends 5% larger than in the measured structure from which it began, which is beyond the usual error."]}, "run_times": {"this_property": ["HSE06 single point with band energies (24 atoms, 32 k-points, bands at 4 k-points): 35 s on 32 vCPUs (AMD EPYC).", "r²SCAN single point with independent-particle optics, 2 runs (24 atoms, 36 k-points): 51 s (1 k-point for the optics, 36 empty bands) and 14 min (105 empty bands) on 4 vCPUs (AMD EPYC).", "Together these used 78 vCPU-minutes."]}}